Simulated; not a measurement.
{"formula": "CaBi2O4", "space_group": "C2/c", "property": "Seebeck coefficient against doping and temperature", "of": {"carriers": "holes"}, "method": {"name": "Boltzmann equation at a constant relaxation time, on HSE06's bands without spin–orbit coupling", "program": "The DFT code and BoltzTraP2 26.3.1", "known_error": "In our only tests with gaps over 1 eV in r²SCAN, on three oxides and TiCoSb, whose gaps reach 2.2 eV, it fell short of all 14 measured coefficients, typically by a third. Those tests were with spin–orbit coupling. Our tests had bands that were fitted to HSE06's levels at fewer k-points. Our checks add no k-points between the lines that a note describes, so a value can occasionally be off by several times what they show, above all where many bands cross near an edge, as in a supercell."}, "notes": ["Each mass is that of one parabolic band with as many holes and the same conductivity or Seebeck coefficient.", "The values without an axis are for grains of all orientations side by side. In so low a symmetry the axes are the conductivity's principal ones, which are found anew at each doping and temperature.", "While one sign of carrier conducts, the coefficient depends on how the relaxation time changes with energy, and not on its length. The second set of values has scattering in proportion to the density of states, which in doped crystals missed measurements by more, nearly always falling short, and sometimes had the wrong sign.", "Doping only moves the Fermi level in the static crystal's bands, which is crude at 10²¹ per cm³. Phonon drag and polarons are left out, and whether the crystal can be so doped or so heated isn't calculated.", "The remaining notes are on the crystal's structure and ground state.", "With spin–orbit coupling a gap in r²SCAN is usually too narrow, so it needn't be nearer the real one than the gap without."], "caution": "Some of these results are doubtful; see the notes after them.", "structure": {"cell": {"a": 16.814, "b": 11.64, "c": 12.342, "beta": 125.02}, "sites": [["Ca", "8f", 0.0469, 0.1007, 0.4188], ["Ca", "8f", 0.2066, 0.2129, 0.3365], ["Bi", "8f", 0.0624, 0.4065, 0.4395], ["Bi", "8f", 0.0844, 0.26, 0.9888], ["Bi", "8f", 0.1472, 0.0976, 0.7683], ["Bi", "8f", 0.1911, 0.4618, 0.7844], ["O", "8f", 0.004, 0.1069, 0.9242], ["O", "8f", 0.0597, 0.3657, 0.6054], ["O", "8f", 0.0644, 0.2834, 0.1392], ["O", "8f", 0.1019, 0.062, 0.2844], ["O", "8f", 0.1452, 0.2722, 0.4532], ["O", "8f", 0.1873, 0.0826, 0.6356], ["O", "8f", 0.2002, 0.4899, 0.6216], ["O", "8f", 0.2239, 0.1844, 0.1595]], "relaxed_in": "r²SCAN", "starting_structure": "a calculated one from the Materials Project"}, "values": {"net_doping_per_cm3": [1e+18, 1e+19, 1e+20, 1e+21], "seebeck_coefficient_microvolt_per_K": {"300 K": [653, 455, 263, 94], "600 K": [743, 544, 347, 158], "900 K": [786, 588, 390, 195]}, "seebeck_coefficient_with_scattering_by_density_of_states_microvolt_per_K": {"300 K": [569, 371, 178, 28], "600 K": [679, 481, 284, 107], "900 K": [740, 541, 344, 157]}, "seebeck_coefficient_by_axis_microvolt_per_K": {"best conducting": {"300 K": [646, 448, 255, 76], "600 K": [729, 531, 333, 145], "900 K": [776, 578, 380, 188]}, "second": {"300 K": [665, 468, 276, 118], "600 K": [757, 559, 362, 168], "900 K": [790, 592, 394, 194]}, "third": {"300 K": [662, 464, 276, 124], "600 K": [767, 569, 372, 184], "900 K": [811, 612, 414, 219]}}, "conductivity_over_relaxation_time_1e18_per_ohm_m_s": {"300 K": [0.0059, 0.059, 0.55, 3.5], "600 K": [0.0031, 0.031, 0.3, 2.5], "900 K": [0.0022, 0.022, 0.22, 1.9]}, "conductivity_over_relaxation_time_by_axis_1e18_per_ohm_m_s": {"best conducting": {"300 K": [0.011, 0.11, 1.0, 6.2], "600 K": [0.0053, 0.053, 0.51, 4.0], "900 K": [0.0036, 0.036, 0.35, 3.0]}, "second": {"300 K": [0.0047, 0.046, 0.43, 3.0], "600 K": [0.0028, 0.028, 0.27, 2.3], "900 K": [0.0021, 0.021, 0.21, 1.8]}, "third": {"300 K": [0.002, 0.02, 0.19, 1.3], "600 K": [0.0012, 0.012, 0.12, 1.1], "900 K": [0.00099, 0.0099, 0.098, 0.91]}}, "fermi_level_below_the_valence_band_top_eV": {"300 K": [-0.14, -0.08, -0.02, 0.06], "600 K": [-0.35, -0.23, -0.11, 0.03], "900 K": [-0.57, -0.39, -0.21, -0.02]}, "conductivity_mass_in_electron_masses": {"300 K": [4.8, 4.8, 5.2, 8.0], "600 K": [9.1, 9.1, 9.3, 11], "900 K": [13, 13, 13, 15]}, "seebeck_mass_in_electron_masses": {"300 K": [3.4, 3.4, 3.5, 3.3], "600 K": [3.4, 3.4, 3.4, 3.3], "900 K": [3.2, 3.2, 3.2, 3.1]}, "highest_power_factor_over_relaxation_time_1e10_W_per_m_K2_s": {"300 K": 4.6, "600 K": 6.3, "900 K": 7.3}, "doping_at_that_power_factor_per_cm3": {"300 K": 3e+20, "600 K": 7e+20, "900 K": 1e+21}, "seebeck_coefficient_at_that_power_factor_microvolt_per_K": {"300 K": 177, "600 K": 188, "900 K": 195}, "gap_of_these_bands_eV": 3.67}, "ground_state": {"method": "r²SCAN", "program": "dft", "energy_above_hull_meV_per_atom": 0, "magnetic_order": "none"}, "notes_on_the_results": {"notes": ["HSE06's levels were calculated at every k-point. A rough fit to them, from r²SCAN's bands, served only to choose the first of those k-points.", "The bands have a gap of 3.67 eV, against a gap of 3.03 eV in r²SCAN.", "Within 0.3 eV of their top, the valence bands have maxima at Γ (one valley), at the zone-boundary point k = (0, 0, 0.5) (one valley, 0.14 eV lower), at the zone-boundary point k = (0.5, 0.5, −0.5) (one valley, 0.15 eV lower), at a point near k = (0.63, 0, −0.29) (2 valleys, 0.18 eV lower) and further off at other points. Here k is in the reciprocal axes of the conventional cell. Valleys with a barrier of under 15 meV between them count as one. Where two bands cross, the interpolation can make the crossing look like a valley.", "These bands leave out spin–orbit coupling, which in so large a cell could need more than the 108 GiB of memory that we gave a run. It would change the coefficient wherever it splits or moves a band's edge. In the DFT code's r²SCAN, the bands have a gap of 2.91 eV with it, and a gap of 3.03 eV without.", "The sums count the calculated bands' states within 1.2 eV of the band edges, with BoltzTraP2's limit on the Fermi function's argument (fd._FD_XMAX) set to 60. For the second set, our script finds the mean squared velocity at each energy in bins of 0.005 meV, on up to eight randomly shifted k-meshes.", "BoltzTraP2 interpolated the bands from 279 k-points that symmetry leaves distinct, and misses further points near the edges by about 1 meV. The crystal's lattice planes lie up to 10.1 Å apart, so each k-point near a band edge was put on a line of 12 across the zone, at right angles to those planes. As a check, the sums were repeated with lines of half as many, and with a Fourier series that is smoother from one line to the next, each time with other random shifts. That changes the given tables of Seebeck coefficients and conductivities by 5% or less, with a coefficient's size taken as at least 86 μV/K and at most 500.", "The highest power factor is sought among the dopings of 10¹⁷ to 10²¹ per cm³ that give the coefficient the carriers' own sign, and leave the Fermi level within 0.5 eV of the gap. At 900 K it is still rising at one of those limits.", "The remaining notes are on the crystal's structure and ground state.", "Learned potentials relaxed some other structures of this formula and put them higher, and DFT didn't calculate them, so one may still be lower.", "The ground state's band edges weren't searched for again with spin–orbit coupling, so its gap with that may be too wide.", "Without spin–orbit coupling, a wide gap in r²SCAN of an oxide of Bi is typically within about 10% of the measured edge of absorption."]}, "run_times": {"this_property": ["r²SCAN single point with band energies, 5 runs (56 atoms, 12 k-points): from 18 s (bands at 3 k-points) to 53 s (bands at 47 k-points) on 16 vCPUs (AMD EPYC), summing to 2.9 min.", "Gaussian-process model of a hybrid's correction to the bands, 3 runs: 1 to 2 s each on 4 vCPUs (Intel Xeon), summing to 4 s.", "HSE06 single point with band energies, 5 runs (56 atoms, 4 k-points, bands at 6 k-points, light settings): 43 to 54 s each on 32 vCPUs (AMD EPYC), summing to 4.0 min.", "HSE06 single point with band energies, 10 runs (56 atoms, 4 k-points, light settings): from 3.7 min (bands at 30 k-points) to 10 min (bands at 29 k-points) on 32 vCPUs (Intel Xeon), summing to 75 min.", "BoltzTraP2, band interpolation and Boltzmann transport, 3 runs (56 atoms, 34 bands): from 23 s (168 irreducible k-points) to 25 s (279 irreducible k-points) on 4 vCPUs (AMD EPYC), summing to 72 s.", "BoltzTraP2, band interpolation and search for valleys (56 atoms, 34 bands, 89 irreducible k-points): 4 s on 4 vCPUs (AMD EPYC).", "Together these used 43 vCPU-hours."]}}